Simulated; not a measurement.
{"material": "amorphous SiO₂/largely crystalline HfO₂ with an oxide layer of 75% Ta and 25% Gd", "family": "dipole layers between amorphous silica and largely crystalline hafnia", "design": {"dopant": "Gd", "codopant": "Ta", "share": 75}, "added_cations_1e14_per_cm2": {"Gd": 1.81, "Ta": 5.44}, "method": "Learned potentials made this structure. NEP89 quenched the two films, and PET-MAD relaxed them, and then, with every mass set to 25 u, melted the middle of the stack at 5000 K, held it at 3200 K for 4.5 ps, cooled it to 1400 K in 9 ps and then to 100 K, and relaxed it. r²SCAN in VASP at 420 eV (PAW, Γ point, dipole correction) then relaxed it for up to 12 steps, towards 0.12 eV/Å. Atoms tagged 0 stayed where the potentials put them, and those tagged 2 moved as one body. A threshold shift is the vacuum step of a blank, which is the same stack with a layer of HfO₂, less this stack's. The learned potential is poor for open 4f shells, so it melted Y in place of Gd, and only the DFT relaxation tells the two apart. There Gd is trivalent, with its 4f electrons held in the core, so their levels are left out of the gap. Our DFT code has no PAW file of Eu, Gd or Yb with 4f in the core, so VASP calculated these cells. The undoped ones are our DFT code's.", "check_against_measurements": "This method missed its check: for six elements, differences between mean shifts were 0.32 V off, where 0.25 was allowed and predicting no change gives 0.44. That supports a large change's direction, and not its size. The other quantities are unchecked. Measured with Gd alone, in other stacks: about −0.35 V from a cap of unknown dose, though +0.11 V without the gate's silicon overlayer (Caraveo-Frescas et al., Applied Physics Letters, 2012).", "limits": "There is no silicon channel, gate metal or fixed charge, and the layer was put at the interface by hand. The potentials have no explicit long-range electrostatics. PET-MAD's energies favour large dipoles more than r²SCAN's do, so it probably exaggerates differences between layers. The slab's free faces can set its gap. The melt's height is fixed by an assumed volume for each oxide, which the added thickness mostly repeats.", "note": "This is one small glass. Its step scatters from glass to glass by 0.6 to 1.2 V, depending on the layer, so only the mean of many is a prediction. A state's shares are of its weight inside VASP's PAW spheres, and another division would give other shares.", "zero_of_the_shifts": "The blank only adds HfO₂ to HfO₂, which should shift nothing, yet its vacuum step lies 0.26 ± 0.05 V from that of the stack with no layer, for an unknown cause. So the zero of these shifts is unsure by about that much, and those from the blank were mostly more negative than the measured ones. This layer's mean shift is negative from the blank and positive from the stack with no layer, so the calculation doesn't show which way it moves a threshold.", "threshold_shift_of_all_cells_V": {"mean": -0.2, "standard_error": 0.069, "cells": 125, "mean_from_the_stack_with_no_layer": 0.067}, "r2SCAN": {"vacuum_step_hafnia_less_silica_eV": -1.427, "slab_gap_eV": 3.967, "highest_filled_state_shares": {"O": 0.92, "Si": 0.0, "Hf": 0.06, "Ta": 0.02, "Gd": 0.0}, "lowest_empty_state_shares": {"O": 0.17, "Si": 0.03, "Hf": 0.03, "Ta": 0.72, "Gd": 0.04}, "threshold_shift_V": -0.073, "largest_force_left_eV_per_angstrom": 0.339, "dopants": {"Gd": {"effective_coordination_number": 5.38, "oxygen_bond_angstrom": 2.314, "share_of_its_oxygens_on_Si": 0.36, "share_of_its_oxygens_on_Hf": 0.45}, "Ta": {"effective_coordination_number": 5.04, "oxygen_bond_angstrom": 1.949, "share_of_its_oxygens_on_Si": 0.21, "share_of_its_oxygens_on_Hf": 0.59}}, "Si_O_Si_bridges": 43, "oxygens_on_one_Si": 10, "O_O_bonds": 0}, "structure_from_the_learned_potentials": {"cell_angstrom": [10.5, 10.5, 30.0], "elements": "O Si O O O O Si O O O Si O O O Si O O Si O Si O Si O O O Si O Si Si O Si Si O O O O Si O O O O O Si O O O O O Si Si Si Si O O O O O O O O Si O O Si Si Si O O Si O Si O O Hf O Hf Hf Hf Hf O Hf O Hf Hf O O Hf O Hf O Hf O Hf O O Hf O O O Hf O Hf O O O O O O O O O O Hf O O O O O O O O O O O Hf Hf Hf O Hf O O Hf O O O O Hf O Hf O Hf O O O Ta O O O O O O O O O O O O O Ta Gd O Ta O Gd Ta O O O Ta Ta", "tags": "01010000100110100100010101110100001000111101111011010101101111101001001111221122122112121211222211111221222112212122211112221221111212111222212111111111111111111111111111", "positions_angstrom": [[2.121, 7.28, 5.434], [6.635, 9.001, 10.102], [10.264, 1.556, 8.169], [5.792, 8.713, 14.191], [2.691, 8.242, 7.923], [8.355, 8.876, 6.988], [4.831, 10.38, 6.318], [0.05, 10.174, 6.208], [7.536, 6.801, 13.167], [6.27, 8.581, 8.556], [0.687, 0.964, 6.945], [2.769, 8.98, 11.556], [1.334, 2.477, 10.145], [10.127, 7.461, 5.805], [0.002, 5.177, 12.585], [0.096, 8.623, 8.221], [5.405, 4.219, 6.584], [4.454, 5.273, 10.204], [1.073, 3.748, 7.774], [0.381, 2.865, 8.928], [3.674, 9.359, 5.739], [8.801, 3.915, 10.753], [3.021, 3.514, 5.911], [7.602, 7.872, 10.766], [0.8, 4.905, 5.45], [6.119, 9.454, 17.412], [4.675, 2.908, 13.467], [3.5, 1.76, 13.364], [0.868, 6.426, 6.018], [3.002, 1.142, 14.73], [1.425, 3.586, 6.198], [3.498, 0.993, 8.54], [4.831, 1.484, 5.843], [4.603, 10.494, 7.91], [7.34, 10.471, 10.328], [6.742, 6.724, 6.826], [9.913, 8.779, 6.758], [4.023, 2.496, 8.142], [3.45, 0.629, 10.107], [3.277, 4.145, 10.175], [9.784, 6.501, 11.925], [9.552, 3.885, 12.212], [6.857, 8.356, 7.07], [3.829, 6.664, 10.741], [2.156, 6.87, 12.879], [9.807, 3.953, 9.498], [5.352, 4.707, 11.431], [1.055, 6.288, 7.636], [2.504, 7.39, 11.352], [5.669, 3.398, 12.289], [1.317, 7.613, 8.526], [8.158, 6.633, 11.679], [0.813, 2.128, 5.795], [3.254, 7.638, 15.367], [2.126, 0.716, 7.688], [5.853, 2.068, 11.342], [2.482, 2.498, 12.35], [6.137, 9.443, 6.074], [7.786, 1.049, 12.821], [1.424, 7.308, 10.116], [3.919, 10.064, 11.246], [1.331, 4.758, 11.724], [4.121, 0.369, 12.655], [5.452, 5.758, 7.197], [7.292, 1.289, 11.255], [3.242, 7.932, 6.406], [4.287, 6.706, 6.59], [5.226, 9.212, 10.866], [4.372, 2.923, 6.599], [5.309, 5.519, 8.804], [2.133, 3.49, 11.13], [4.315, 5.163, 17.412], [2.439, 9.961, 18.974], [7.797, 5.607, 19.03], [2.594, 3.434, 22.545], [4.345, 4.848, 23.031], [6.045, 4.262, 16.612], [9.673, 3.266, 20.355], [4.344, 10.096, 23.044], [6.099, 5.96, 22.751], [6.249, 8.183, 20.53], [9.593, 3.431, 22.549], [0.844, 4.846, 23.031], [4.263, 0.571, 19.163], [6.115, 1.449, 19.085], [2.594, 0.708, 22.748], [9.705, 8.65, 20.423], [4.343, 8.722, 24.516], [0.797, 1.055, 18.301], [7.84, 3.473, 24.504], [4.17, 5.97, 19.289], [7.975, 5.072, 17.019], [9.595, 2.18, 24.133], [2.594, 8.682, 22.561], [4.341, 3.476, 24.502], [0.845, 10.094, 23.044], [0.336, 9.985, 16.943], [7.854, 4.575, 20.81], [8.591, 7.924, 15.74], [0.854, 6.096, 19.143], [8.097, 7.266, 20.348], [7.846, 4.846, 23.034], [0.844, 6.28, 24.562], [7.983, 2.084, 20.703], [4.345, 1.037, 24.561], [6.092, 3.436, 22.547], [6.092, 8.684, 22.561], [9.427, 2.104, 18.529], [9.767, 4.785, 18.894], [0.845, 1.036, 24.563], [0.847, 3.475, 24.502], [4.448, 2.886, 16.453], [2.595, 7.427, 24.14], [5.673, 9.32, 19.005], [7.85, 6.28, 24.565], [9.594, 0.703, 22.753], [6.096, 0.709, 22.751], [0.989, 9.73, 21.041], [6.152, 8.036, 16.684], [2.864, 2.008, 18.531], [4.085, 9.953, 20.909], [9.596, 5.958, 22.747], [9.593, 8.68, 22.56], [4.344, 6.282, 24.56], [6.144, 3.01, 20.438], [7.843, 10.094, 23.046], [6.095, 2.184, 24.132], [0.194, 5.368, 14.175], [2.559, 3.188, 20.411], [0.684, 6.389, 16.789], [7.553, 10.186, 17.46], [2.595, 2.185, 24.13], [2.387, 4.591, 18.834], [2.593, 5.961, 22.746], [0.859, 7.347, 20.692], [7.785, 9.773, 20.803], [8.062, 0.686, 19.151], [7.845, 1.035, 24.566], [9.596, 7.427, 24.14], [0.845, 8.722, 24.516], [6.096, 7.429, 24.142], [4.313, 4.612, 20.79], [7.84, 8.72, 24.518], [0.873, 4.607, 20.883], [1.863, 6.61, 14.809], [8.189, 2.435, 10.57], [1.077, 2.829, 17.048], [4.816, 10.35, 16.97], [2.597, 7.248, 18.94], [9.546, 2.881, 14.813], [6.35, 4.101, 18.744], [6.023, 5.723, 15.231], [9.862, 10.262, 19.27], [7.878, 5.257, 10.787], [6.925, 2.612, 15.642], [6.042, 6.654, 19.126], [0.868, 2.064, 20.224], [9.952, 7.63, 18.523], [10.221, 8.241, 16.6], [10.067, 4.354, 16.329], [4.27, 2.073, 20.647], [2.915, 3.694, 17.005], [7.06, 3.761, 13.07], [4.009, 9.681, 15.021], [7.932, 2.48, 14.13], [2.361, 4.805, 15.576], [0.684, 8.107, 14.966], [4.256, 7.473, 20.755], [6.838, 7.387, 14.91], [2.548, 8.67, 20.436]]}, "structure_after_r2SCAN": {"cell_angstrom": [10.5, 10.5, 30.0], "elements": "O Si O O O O Si O O O Si O O O Si O O Si O Si O Si O O O Si O Si Si O Si Si O O O O Si O O O O O Si O O O O O Si Si Si Si O O O O O O O O Si O O Si Si Si O O Si O Si O O Hf O Hf Hf Hf Hf O Hf O Hf Hf O O Hf O Hf O Hf O Hf O O Hf O O O Hf O Hf O O O O O O O O O O Hf O O O O O O O O O O O Hf Hf Hf O Hf O O Hf O O O O Hf O Hf O Hf O O O Ta O O O O O O O O O O O O O Ta Gd O Ta O Gd Ta O O O Ta Ta", "tags": "01010000100110100100010101110100001000111101111011010101101111101001001111221122122112121211222211111221222112212122211112221221111212111222212111111111111111111111111111", "positions_angstrom": [[2.121, 7.28, 5.434], [6.672, 9.058, 10.053], [10.264, 1.556, 8.169], [5.78, 8.661, 13.749], [2.691, 8.242, 7.923], [8.355, 8.876, 6.988], [4.831, 10.38, 6.318], [0.05, 10.174, 6.208], [7.634, 6.754, 12.991], [6.27, 8.581, 8.556], [0.687, 0.964, 6.945], [2.822, 9.004, 11.489], [1.331, 2.463, 10.138], [10.127, 7.461, 5.805], [-0.004, 5.211, 12.466], [0.096, 8.623, 8.221], [5.405, 4.219, 6.584], [4.466, 5.262, 10.183], [1.073, 3.748, 7.774], [0.381, 2.865, 8.928], [3.674, 9.359, 5.739], [8.762, 3.963, 10.64], [3.021, 3.514, 5.911], [7.668, 7.944, 10.672], [0.8, 4.905, 5.45], [6.266, 9.709, 17.096], [4.7, 2.912, 13.412], [3.502, 1.792, 13.358], [0.868, 6.426, 6.018], [3.014, 1.183, 14.729], [1.425, 3.586, 6.198], [3.498, 0.993, 8.54], [4.831, 1.484, 5.843], [4.603, 10.494, 7.91], [7.4, 10.515, 10.197], [6.742, 6.724, 6.826], [9.913, 8.779, 6.758], [4.023, 2.496, 8.142], [3.468, 0.674, 10.111], [3.277, 4.149, 10.155], [9.836, 6.505, 11.711], [9.483, 3.928, 12.134], [6.857, 8.356, 7.07], [3.889, 6.686, 10.676], [2.24, 6.857, 12.762], [9.837, 3.992, 9.456], [5.37, 4.679, 11.384], [1.055, 6.288, 7.636], [2.574, 7.419, 11.274], [5.702, 3.374, 12.24], [1.317, 7.613, 8.526], [8.218, 6.666, 11.494], [0.813, 2.128, 5.795], [3.308, 7.676, 15.289], [2.126, 0.716, 7.688], [5.87, 2.023, 11.312], [2.487, 2.508, 12.334], [6.137, 9.443, 6.074], [7.937, 1.075, 12.665], [1.45, 7.31, 10.1], [3.961, 10.107, 11.231], [1.319, 4.735, 11.666], [4.117, 0.391, 12.654], [5.452, 5.758, 7.197], [7.334, 1.312, 11.143], [3.242, 7.932, 6.406], [4.287, 6.706, 6.59], [5.293, 9.303, 10.85], [4.372, 2.923, 6.599], [5.309, 5.519, 8.804], [2.144, 3.479, 11.104], [4.488, 5.223, 17.128], [2.618, 10.172, 18.588], [7.957, 5.82, 18.689], [2.759, 3.629, 22.147], [4.509, 5.043, 22.633], [6.233, 4.368, 16.324], [9.844, 3.454, 19.984], [4.509, 10.29, 22.646], [6.263, 6.155, 22.352], [6.4, 8.362, 20.162], [9.758, 3.625, 22.151], [1.009, 5.04, 22.633], [4.454, 0.78, 18.825], [6.3, 1.638, 18.753], [2.758, 0.903, 22.35], [9.848, 8.84, 20.05], [4.508, 8.916, 24.118], [0.965, 1.203, 17.962], [8.005, 3.668, 24.106], [4.318, 6.17, 18.916], [8.1, 5.337, 16.689], [9.76, 2.374, 23.735], [2.758, 8.877, 22.163], [4.505, 3.671, 24.104], [1.01, 10.288, 22.646], [0.414, 10.156, 16.614], [8.017, 4.768, 20.458], [8.615, 8.136, 15.418], [0.999, 6.278, 18.773], [8.237, 7.46, 20.005], [8.011, 5.041, 22.636], [1.008, 6.475, 24.164], [8.171, 2.274, 20.346], [4.509, 1.232, 24.163], [6.256, 3.63, 22.149], [6.256, 8.878, 22.163], [9.58, 2.305, 18.164], [9.909, 4.971, 18.553], [1.01, 1.231, 24.165], [1.012, 3.669, 24.104], [4.675, 3.001, 16.131], [2.759, 7.622, 23.742], [5.833, 9.518, 18.672], [8.014, 6.474, 24.166], [9.759, 0.898, 22.355], [6.261, 0.903, 22.352], [1.145, 9.927, 20.65], [6.104, 8.344, 16.283], [3.074, 2.212, 18.211], [4.253, 10.148, 20.536], [9.76, 6.153, 22.348], [9.757, 8.874, 22.161], [4.509, 6.476, 24.162], [6.336, 3.193, 20.085], [8.008, 10.288, 22.648], [6.259, 2.379, 23.733], [0.175, 5.473, 14.04], [2.732, 3.39, 20.052], [0.786, 6.538, 16.519], [7.739, 10.346, 17.134], [2.76, 2.379, 23.732], [2.514, 4.777, 18.478], [2.758, 6.155, 22.348], [1.006, 7.548, 20.302], [7.945, 9.962, 20.424], [8.235, 0.892, 18.802], [8.009, 1.229, 24.168], [9.76, 7.621, 23.742], [1.009, 8.916, 24.118], [6.261, 7.624, 23.744], [4.458, 4.822, 20.408], [8.004, 8.915, 24.12], [1.032, 4.799, 20.512], [1.924, 6.677, 14.664], [8.139, 2.502, 10.42], [1.238, 2.899, 16.78], [4.987, 10.658, 16.708], [2.738, 7.433, 18.565], [9.876, 2.861, 14.534], [6.573, 4.271, 18.407], [6.042, 5.827, 14.988], [10.016, 10.462, 18.931], [7.866, 5.313, 10.612], [7.278, 2.752, 15.472], [6.191, 6.844, 18.749], [1.04, 2.271, 19.844], [10.041, 7.794, 18.191], [10.267, 8.424, 16.261], [10.174, 4.395, 16.085], [4.452, 2.289, 20.292], [3.114, 3.759, 16.719], [7.106, 3.774, 12.953], [4.138, 9.683, 14.867], [8.212, 2.553, 13.901], [2.429, 4.843, 15.315], [0.761, 8.227, 14.67], [4.411, 7.666, 20.37], [6.876, 7.47, 14.621], [2.703, 8.86, 20.045]]}, "run_times": ["melt and quench of 2 cells with the learned potential PET-MAD, 64 runs (170 atoms): 2,797 to 6,468 s each on 4 vCPUs (AMD EPYC, Intel Xeon).", "r²SCAN relaxation in VASP, 127 runs (170 atoms): 1,144 to 11,300 s each on 16 vCPUs (AMD EPYC, Intel Xeon).", "HSE06 single point in VASP, 4 runs (170 atoms): 1,618 to 2,633 s each on 16 vCPUs (AMD EPYC)."]}